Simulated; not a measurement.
{"molecule": "Ti(MeCp)F3", "what": "How trifluoro(methylcyclopentadienyl)titanium ionises, takes up an electron and breaks into ions, in the gas", "formula": "C6H7F3Ti", "ligands": {"MeCp": "methylcyclopentadienyl"}, "about": "Each species is calculated as one molecule in vacuum, in its lowest form found. Molecules are chosen to fill series, and some have never been made.", "series": ["The ions of TiF3X, in the gas", "The ions of Ti(MeCp)X3, in the gas", "Ions by the loss of X from TiF3X, in the gas", "Ions by the loss of MeCp from Ti(MeCp)X3, in the gas", "Ions by the loss of F from TiF3X, in the gas", "Ions by the loss of X from Ti(MeCp)X3, in the gas"], "method": {"program": "PySCF 2.15.1, with density fitting. Our own code converges most of its orbitals, by direct minimisation, moves the atoms, and does some of its sums in a faster order.", "structures": "Relaxed in ωB97X-D3(BJ) and def2-TZVP (def2-SVP on C and H past 12 atoms), with core potentials beyond Kr, and with diffuse s and p functions for an anion. Differences of its forces gave the harmonic vibrations. Hirshfeld's charges and spins rest on spherical, spin-restricted Hartree–Fock atoms in their ground configurations, with fractional fillings.", "search": "A neutral's shapes, conformers and spins were searched with the learned potential OrbMol-v2, and then with DFT. Each ion was relaxed in its likely spins, first in def2-SVP, from the neutral's structure, from forms that the potential proposed and, with up to 8 atoms, from stretched and bent ones. It's the lowest form that any start reached, even if its bonds changed. Other isomers weren't searched for, and may lie lower.", "energies": "Differences of single points on those structures, with all electrons and scalar relativity (X2C), in x2c-TZVPPall with diffuse s, p and d functions (on H, x2c-TZVPall with a diffuse s). Each electronic state is the lowest found in ωB97X-D3(BJ), and the other methods start from it. Open shells are unrestricted, and so is a singlet where that was found to lower it. The main method is ωB97M-V, whose VV10 term is added after convergence, and B2GP-PLYP is a double hybrid. Each species has the spin that is lowest in ωB97M-V, unless all three other functionals put another lower. PBE0, and r²SCAN more so, tend to spread a hole or an extra electron too widely, which makes such ions too stable. An anion counts only if it holds its electron, in ωB97M-V and at its own structure, since the energy of one that doesn't depends on the basis.", "shared_terms": "Every method's value includes the same spin–orbit shift, from two-component X2C with Boettger's screening, in a split-valence basis, with 30% exact and 70% non-collinear Slater exchange, whose spin part is scaled where a transition metal's spin would otherwise change. In tests that scaling itself lowered a state by up to 0.14 eV (2% of an ionisation energy), and which states had it isn't recorded. The shift can also miss much of a degenerate level's lowering, which matters most in small radicals of heavy metals. Adiabatic values and thresholds are for 0 K, with the same unscaled zero-point energies. Vertical ones have none. An affinity is positive where the anion lies below the neutral.", "neutrals_whose_search_was_refined_in_PBE0-D3(BJ)_in_dft": ["Ti(MeCp)F3", "TiF3", "MeCp", "Ti(MeCp)F2"]}, "checks_against_measurements": ["On 24 measured vertical ionisation energies of transition metals' compounds (d⁰ and d¹⁰ halides and oxides, metallocenes and two carbonyls), ωB97M-V is off by a mean of 0.22 eV (2.3%), which passes the limit of 5% that was set beforehand, as do its trends. It had no case like this one, so this counts as unchecked.", "On 23 measured adiabatic ionisation energies of transition metals' compounds (small oxides, carbonyls, Cp compounds and three monofluorides), ωB97M-V is off by a mean of 0.22 eV (2.9%), which passes the limit of 5% that was set beforehand, as do its trends. It had no case like this one, so this counts as unchecked.", "On 36 measured adiabatic electron affinities of transition metals' compounds (mostly oxides and carbonyls, with only two halides), ωB97M-V is off by a mean of 0.20 eV (9.8%), which passes the limit of 12% that was set beforehand, as do its trends. It had no case like this one, so this counts as unchecked.", "On 14 measured vertical detachment energies (two thirds of them of metal halides' closed-shell anions), ωB97M-V is off by a mean of 0.13 eV (2.7%), but that is too few to judge. It gave no value for 1 more. Its mean signed error is -2.0%, and its largest is 0.22 eV. Its differences between related molecules are 17% off, and 5 of the 5 that are clearly not zero have the right sign. The other methods' mean errors are PBE0-D3(BJ) 11.1% on 14, r²SCAN-D4 15.0% on 14, B2GP-PLYP-D3(BJ) 5.4% on 14, CCSD(T) 1.2% on 14.", "On 16 measured thresholds of dissociative ionisation (of halomethanes, three hydrides and three carbonyls), ωB97M-V is off by a mean of 0.25 eV (2.1%), which passes the limit of 3% that was set beforehand, as do its trends. It had no case like this one, so this counts as unchecked.", "Vertical affinities and the other thresholds have no check of their own."], "check_of_the_search": "120 of these molecules, of up to 25 atoms, were drawn at random and calculated again from other starts, with twice the search. Of 63 main-group ones, 59 kept their ionisation energies and adiabatic affinity within 0.05 eV (about 0.5% of an ionisation energy), and in 1 a value changed by over 0.2 eV or only one search found the ion. Of 57 with a transition metal, 54 kept their ionisation energies and adiabatic affinity within 0.05 eV (about 0.5% of an ionisation energy), and in none a value changed by over 0.2 eV or only one search found the ion.", "check_in_a_second_code": "Psi4 1.11 repeated ωB97M-V's single points for 56 small molecules drawn at random, from its own first guess and with no search for the electronic state. Of 99 adiabatic ionisation energies and affinities, 88 agree within 0.02 eV (about 0.2% of an ionisation energy, or 1% of an affinity), and 9 differ by over 0.1 eV. In 8 of those Psi4's total energies are the higher, as they would be if it stopped in a higher state. The median difference is 0.3 meV. ", "doubts": ["For 53 smaller compounds of Ti(IV), ωB97M-V's adiabatic affinities were a median 0.24 eV (14%) above CCSD(T)'s, its covalent bond energies 0.31 eV (8%) below, and its thresholds of attachment 0.37 eV (15%) below. The double hybrid's medians were within about 0.1 eV.", "Some of these results are doubtful; see the notes after them."], "ionisation": {"vertical_ionisation_energy": {"eV": {"ωB97M-V": 9.57, "PBE0-D3(BJ)": 9.5, "r²SCAN-D4": 9.34, "B2GP-PLYP-D3(BJ)": 9.62}, "agreement": "They agree on its sign, and span 0.28 eV (3% of ωB97M-V's).", "of_which_eV": {"spin–orbit": 0.0}}, "adiabatic_ionisation_energy": {"eV": {"ωB97M-V": 9.01, "PBE0-D3(BJ)": 8.94, "r²SCAN-D4": 8.81, "B2GP-PLYP-D3(BJ)": 9.09}, "agreement": "They agree on its sign, and span 0.28 eV (3% of ωB97M-V's).", "of_which_eV": {"zero-point": -0.07, "spin–orbit": 0.0}}, "the_ion's_relaxation_from_the_neutral's_structure_in_ωB97M-V_eV": -0.48, "the_orbital_that_is_emptied_in_ωB97M-V": {"percent_on": {"C 2p": 77, "Ti 3d": 11, "F 2p": 6, "H 1s": 4}, "rms_radius_Å": 1.9, "without_that_electron_it_is_a": "doublet"}}, "attachment": {"vertical_electron_affinity": {"eV": {"ωB97M-V": 0.49, "PBE0-D3(BJ)": 0.35, "r²SCAN-D4": 0.27, "B2GP-PLYP-D3(BJ)": 0.26}, "agreement": "They agree on its sign, and span 0.23 eV (47% of ωB97M-V's).", "of_which_eV": {"spin–orbit": 0.01}}, "adiabatic_electron_affinity": {"eV": {"ωB97M-V": 1.32, "PBE0-D3(BJ)": 1.12, "r²SCAN-D4": 0.81, "B2GP-PLYP-D3(BJ)": 1.07}, "agreement": "They agree on its sign, and span 0.51 eV (39% of ωB97M-V's).", "of_which_eV": {"zero-point": 0.09, "spin–orbit": 0.0}}, "anion's_vertical_detachment_energy": {"eV": {"ωB97M-V": 1.92, "PBE0-D3(BJ)": 1.72, "r²SCAN-D4": 1.32, "B2GP-PLYP-D3(BJ)": 1.6}, "agreement": "They agree on its sign, and span 0.60 eV (31% of ωB97M-V's).", "of_which_eV": {"spin–orbit": 0.0}}, "the_ion's_relaxation_from_the_neutral's_structure_in_ωB97M-V_eV": -0.75, "the_extra_electron's_orbital_in_the_relaxed_anion_in_ωB97M-V": {"percent_on": {"Ti 3d": 76, "F 2p": 10, "C 2p": 4, "beyond the free atoms' filled and partly filled shells": 9}, "rms_radius_Å": 1.2, "without_that_electron_it_is_a": "singlet"}}, "breaking": {"a_threshold_is": "The least energy that an electron has to bring, for two parts at rest in their lowest forms. An ion can appear later than that, since no barrier or rate of breaking is calculated, and attachment happens only at the molecule's resonances, which aren't calculated either. A negative threshold means that the step gives out energy. To break a bond into neutrals or an ion pair, an electron usually has to excite the molecule first, which can take several eV more than the energy given. Only the breaks that are listed were calculated, and another, such as one within a ligand or the loss of H2 or HX, may need less.", "breaks": [{"parts": [{"species": "TiF3", "name": "titanium trifluoride", "spins": {"TiF3": "doublet", "TiF3⁺": "singlet", "TiF3⁻": "singlet"}, "in_ωB97M-V_eV": {"adiabatic ionisation energy": 9.47, "adiabatic electron affinity": 1.07}}, {"species": "MeCp", "name": "methylcyclopentadienyl radical", "spins": {"MeCp": "doublet", "MeCp⁺": "triplet", "MeCp⁻": "singlet"}, "in_ωB97M-V_eV": {"adiabatic ionisation energy": 8.0, "adiabatic electron affinity": 1.6}}], "thresholds": [{"bond dissociation energy at 0 K": "Ti(MeCp)F3 → TiF3 + MeCp", "eV": {"ωB97M-V": 3.0, "PBE0-D3(BJ)": 3.06, "r²SCAN-D4": 3.26, "B2GP-PLYP-D3(BJ)": 3.31}, "agreement": "They agree on its sign, and span 0.31 eV (10% of ωB97M-V's).", "of_which_eV": {"zero-point": -0.19, "spin–orbit": 0.0}}, {"dissociative ionisation": "e⁻ + Ti(MeCp)F3 → TiF3⁺ + MeCp + 2 e⁻", "eV": {"ωB97M-V": 12.47, "PBE0-D3(BJ)": 12.42, "r²SCAN-D4": 12.31, "B2GP-PLYP-D3(BJ)": 12.66}, "agreement": "They agree on its sign, and span 0.35 eV (3% of ωB97M-V's).", "of_which_eV": {"zero-point": -0.15, "spin–orbit": 0.0}, "dissociation_energy_of_Ti(MeCp)F3⁺_into_these_in_ωB97M-V_eV": 3.46}, {"dissociative ionisation": "e⁻ + Ti(MeCp)F3 → TiF3 + MeCp⁺ + 2 e⁻", "eV": {"ωB97M-V": 11.01, "PBE0-D3(BJ)": 10.96, "r²SCAN-D4": 11.1, "B2GP-PLYP-D3(BJ)": 11.19}, "agreement": "They agree on its sign, and span 0.23 eV (2% of ωB97M-V's).", "of_which_eV": {"zero-point": -0.16, "spin–orbit": 0.0}, "dissociation_energy_of_Ti(MeCp)F3⁺_into_these_in_ωB97M-V_eV": 1.99}, {"dissociative attachment": "e⁻ + Ti(MeCp)F3 → TiF3⁻ + MeCp", "eV": {"ωB97M-V": 1.94, "PBE0-D3(BJ)": 2.17, "r²SCAN-D4": 2.4, "B2GP-PLYP-D3(BJ)": 2.39}, "agreement": "They agree on its sign, and span 0.46 eV (24% of ωB97M-V's).", "of_which_eV": {"zero-point": -0.23, "spin–orbit": 0.0}, "dissociation_energy_of_Ti(MeCp)F3⁻_into_these_in_ωB97M-V_eV": 3.26}, {"dissociative attachment": "e⁻ + Ti(MeCp)F3 → TiF3 + MeCp⁻", "eV": {"ωB97M-V": 1.4, "PBE0-D3(BJ)": 1.51, "r²SCAN-D4": 1.76, "B2GP-PLYP-D3(BJ)": 1.65}, "agreement": "They agree on its sign, and span 0.36 eV (26% of ωB97M-V's).", "of_which_eV": {"zero-point": -0.21, "spin–orbit": 0.0}, "dissociation_energy_of_Ti(MeCp)F3⁻_into_these_in_ωB97M-V_eV": 2.72}, {"ion pair": "e⁻ + Ti(MeCp)F3 → TiF3⁻ + MeCp⁺ + e⁻", "eV": {"ωB97M-V": 9.94, "PBE0-D3(BJ)": 10.07, "r²SCAN-D4": 10.25, "B2GP-PLYP-D3(BJ)": 10.27}, "agreement": "They agree on its sign, and span 0.33 eV (3% of ωB97M-V's).", "of_which_eV": {"zero-point": -0.2, "spin–orbit": 0.0}}]}, {"parts": [{"species": "Ti(MeCp)F2", "name": "difluoro(methylcyclopentadienyl)titanium", "spins": {"Ti(MeCp)F2": "doublet", "Ti(MeCp)F2⁺": "singlet", "Ti(MeCp)F2⁻": "triplet"}, "in_ωB97M-V_eV": {"adiabatic ionisation energy": 7.67, "adiabatic electron affinity": 0.58}}, {"species": "F", "name": "fluorine atom", "spins": {"F": "doublet", "F⁺": "triplet", "F⁻": "singlet"}, "in_ωB97M-V_eV": {"adiabatic ionisation energy": 17.43, "adiabatic electron affinity": 3.34}}], "thresholds": [{"bond dissociation energy at 0 K": "Ti(MeCp)F3 → Ti(MeCp)F2 + F", "eV": {"ωB97M-V": 5.21, "PBE0-D3(BJ)": 5.22, "r²SCAN-D4": 5.66, "B2GP-PLYP-D3(BJ)": 5.43}, "agreement": "They agree on its sign, and span 0.45 eV (9% of ωB97M-V's).", "of_which_eV": {"zero-point": -0.1, "spin–orbit": 0.0}}, {"dissociative ionisation": "e⁻ + Ti(MeCp)F3 → Ti(MeCp)F2⁺ + F + 2 e⁻", "eV": {"ωB97M-V": 12.88, "PBE0-D3(BJ)": 12.76, "r²SCAN-D4": 13.0, "B2GP-PLYP-D3(BJ)": 12.87}, "agreement": "They agree on its sign, and span 0.24 eV (2% of ωB97M-V's).", "of_which_eV": {"zero-point": -0.08, "spin–orbit": 0.0}, "dissociation_energy_of_Ti(MeCp)F3⁺_into_these_in_ωB97M-V_eV": 3.86}, {"dissociative ionisation": "e⁻ + Ti(MeCp)F3 → Ti(MeCp)F2 + F⁺ + 2 e⁻", "eV": {"ωB97M-V": 22.64, "PBE0-D3(BJ)": 22.65, "r²SCAN-D4": 23.18, "B2GP-PLYP-D3(BJ)": 22.8}, "agreement": "They agree on its sign, and span 0.54 eV (2% of ωB97M-V's).", "of_which_eV": {"zero-point": -0.1, "spin–orbit": 0.0}, "dissociation_energy_of_Ti(MeCp)F3⁺_into_these_in_ωB97M-V_eV": 13.63}, {"dissociative attachment": "e⁻ + Ti(MeCp)F3 → Ti(MeCp)F2⁻ + F", "eV": {"ωB97M-V": 4.63, "PBE0-D3(BJ)": 4.67, "r²SCAN-D4": 5.14, "B2GP-PLYP-D3(BJ)": 4.97}, "agreement": "They agree on its sign, and span 0.51 eV (11% of ωB97M-V's).", "of_which_eV": {"zero-point": -0.17, "spin–orbit": 0.0}, "dissociation_energy_of_Ti(MeCp)F3⁻_into_these_in_ωB97M-V_eV": 5.95}, {"dissociative attachment": "e⁻ + Ti(MeCp)F3 → Ti(MeCp)F2 + F⁻", "eV": {"ωB97M-V": 1.88, "PBE0-D3(BJ)": 2.0, "r²SCAN-D4": 2.37, "B2GP-PLYP-D3(BJ)": 2.07}, "agreement": "They agree on its sign, and span 0.49 eV (26% of ωB97M-V's).", "of_which_eV": {"zero-point": -0.1, "spin–orbit": 0.0}, "dissociation_energy_of_Ti(MeCp)F3⁻_into_these_in_ωB97M-V_eV": 3.2}, {"ion pair": "e⁻ + Ti(MeCp)F3 → Ti(MeCp)F2⁺ + F⁻ + e⁻", "eV": {"ωB97M-V": 9.54, "PBE0-D3(BJ)": 9.54, "r²SCAN-D4": 9.71, "B2GP-PLYP-D3(BJ)": 9.52}, "agreement": "They agree on its sign, and span 0.19 eV (2% of ωB97M-V's).", "of_which_eV": {"zero-point": -0.08, "spin–orbit": 0.0}}]}], "notes": ["In ωB97M-V the lowest dissociative ionisation here is e⁻ + Ti(MeCp)F3 → TiF3 + MeCp⁺ + 2 e⁻, at 11.01 eV. It's the lowest in the other methods too.", "In ωB97M-V the lowest dissociative attachment here is e⁻ + Ti(MeCp)F3 → TiF3 + MeCp⁻, at 1.40 eV. It's the lowest in the other methods too."]}, "structures": [{"species": "Ti(MeCp)F3", "spin": "singlet", "in_ωB97X-D3(BJ)": {"parts": [{"part": "Ti", "count": 1, "Hirshfeld_charge_e": 0.58}, {"part": "MeCp", "count": 1, "distances_Å": {"Ti–C": [2.334, 2.336, 2.336, 2.337, 2.364]}, "Hirshfeld_charge_e": 0.15}, {"part": "F", "count": 3, "distances_Å": {"Ti–F": 1.775}, "Hirshfeld_charge_e": -0.25}], "angles_degrees": {"F–Ti–F": [104, 105], "F–Ti–MeCp": [113, 115]}, "zero_point_energy_eV": 3.287, "atoms_Å": "Ti 0.000 0.000 0.000; C 0.721 -1.505 1.632; C -0.688 -1.657 1.538; C -1.689 -1.354 2.612; C -0.971 -2.113 0.224; C 0.256 -2.273 -0.475; C 1.302 -1.899 0.396; H 1.260 -1.108 2.493; H -1.851 -2.244 3.240; H -2.654 -1.058 2.178; H -1.340 -0.535 3.255; H -1.967 -2.268 -0.192; H 0.361 -2.560 -1.521; H 2.361 -1.841 0.144; F -0.626 0.163 -1.653; F 1.541 0.881 -0.013; F -1.075 1.019 0.983"}}, {"species": "Ti(MeCp)F3⁺", "spin": "doublet", "⟨S²⟩_in_ωB97M-V": 0.76, "starts_relaxed": {"by the learned potential": 24, "by DFT": 2}, "in_ωB97X-D3(BJ)": {"parts": [{"part": "Ti", "count": 1, "Hirshfeld_charge_e": 0.71, "Hirshfeld_spin": 0.09}, {"part": "MeCp", "count": 1, "distances_Å": {"Ti–C": [2.441, 2.447, 2.47, 2.485, 2.49]}, "Hirshfeld_charge_e": 0.82, "Hirshfeld_spin": 0.86}, {"part": "F", "count": 2, "distances_Å": {"Ti–F": 1.734}, "Hirshfeld_charge_e": -0.18, "Hirshfeld_spin": 0.01}, {"part": "F", "count": 1, "distances_Å": {"Ti–F": 1.729}, "Hirshfeld_charge_e": -0.17, "Hirshfeld_spin": 0.04}], "angles_degrees": {"F–Ti–F": [105, 109, 110], "F–Ti–MeCp": [108, 112, 113]}, "zero_point_energy_eV": 3.215, "atoms_Å": "Ti 0.000 0.000 0.000; C -1.759 -1.262 -1.140; C -1.600 -0.018 -1.881; C -1.164 0.113 -3.285; C -1.963 1.067 -0.983; C -2.424 0.511 0.198; C -2.296 -0.958 0.098; H -1.524 -2.255 -1.527; H -2.063 0.049 -3.932; H -0.696 1.089 -3.478; H -0.497 -0.709 -3.582; H -1.909 2.129 -1.229; H -2.805 1.047 1.070; H -2.567 -1.663 0.886; F 1.034 -1.186 -0.730; F -0.047 -0.221 1.714; F 0.747 1.522 -0.364"}}, {"species": "Ti(MeCp)F3⁻", "spin": "doublet", "⟨S²⟩_in_ωB97M-V": 0.75, "starts_relaxed": {"by the learned potential": 24, "by DFT": 2}, "in_ωB97X-D3(BJ)": {"parts": [{"part": "Ti", "count": 1, "Hirshfeld_charge_e": 0.39, "Hirshfeld_spin": 0.87}, {"part": "MeCp", "count": 1, "distances_Å": {"Ti–C": [2.377, 2.417, 2.421, 2.52, 2.534]}, "Hirshfeld_charge_e": -0.34, "Hirshfeld_spin": 0.05}, {"part": "F", "count": 1, "distances_Å": {"Ti–F": 1.895}, "Hirshfeld_charge_e": -0.38, "Hirshfeld_spin": 0.04}, {"part": "F", "count": 2, "distances_Å": {"Ti–F": 1.864}, "Hirshfeld_charge_e": -0.34, "Hirshfeld_spin": 0.01}], "angles_degrees": {"F–Ti–F": [97, 98, 116], "F–Ti–MeCp": [109, 111, 126]}, "zero_point_energy_eV": 3.195, "atoms_Å": "Ti 0.000 0.000 0.000; C 0.814 -1.563 1.802; C -0.586 -1.733 1.752; C -1.572 -1.403 2.838; C -0.912 -2.198 0.447; C 0.289 -2.340 -0.298; C 1.356 -1.928 0.536; H 1.376 -1.164 2.648; H -2.185 -2.281 3.107; H -2.242 -0.595 2.506; H -1.052 -1.062 3.747; H -1.923 -2.378 0.076; H 0.365 -2.649 -1.342; H 2.405 -1.852 0.247; F -0.320 0.404 -1.823; F 1.571 0.982 0.204; F -1.559 0.792 0.672"}}], "notes_on_the_results": {"doubts": ["The methods disagree on the spin of MeCp⁺: the singlet is lower in ωB97M-V, by up to 0.04 eV. The relaxed MeCp⁺ is taken as the triplet in every method.", "The singlet of Ti(MeCp)F2⁻ lies too close to its triplet to be sure of its spin."]}, "run_times": ["ωB97X-D3(BJ) relaxations of a neutral species, with its vibrations, and its single points in four functionals and with spin–orbit coupling, and its ions at that structure, its Hartree–Fock orbitals and its dipole in small fields, in PySCF, 2 runs (16 to 17 atoms): 1,771 to 2,275 s each on 8 vCPUs (AMD EPYC, Intel Xeon).", "search over the ions' shapes, conformers and spins, with the learned potential OrbMol-v2, 4 runs (4 to 17 atoms): 18 to 146 s each on 4 vCPUs (AMD EPYC).", "ωB97X-D3(BJ) relaxations of a cation, with its vibrations, and its single points in four functionals and with spin–orbit coupling, in PySCF, 2 runs (16 to 17 atoms): 872 to 1,350 s each on 8 vCPUs (AMD EPYC).", "ωB97X-D3(BJ) relaxations of an anion, with its vibrations, and its single points in four functionals and with spin–orbit coupling, in PySCF, 2 runs (16 to 17 atoms): 2,328 to 2,721 s each on 8 vCPUs (AMD EPYC, Intel Xeon).", "ωB97X-D3(BJ) relaxations of a neutral species, with its vibrations, and its single points in four functionals and with spin–orbit coupling, and its ions at that structure, its Hartree–Fock orbitals and its dipole in small fields, in PySCF, 3 runs (1 to 13 atoms): 14 to 669 s each on 4 vCPUs (AMD EPYC).", "ωB97X-D3(BJ) relaxations of a cation, with its vibrations, and its single points in four functionals and with spin–orbit coupling, in PySCF, 3 runs (1 to 13 atoms): 10 to 481 s each on 4 vCPUs (AMD EPYC).", "ωB97X-D3(BJ) relaxations of an anion, with its vibrations, and its single points in four functionals and with spin–orbit coupling, in PySCF, 3 runs (1 to 13 atoms): 13 to 534 s each on 4 vCPUs (AMD EPYC)."]}